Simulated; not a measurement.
{"formula": "AgZn5", "space_group": "Amm2", "property": "Bader charges", "method": {"name": "r²SCAN, with Bader's analysis of the density", "program": "our DFT code", "known_error": "In our tests on over 100 crystals, our DFT code's and VASP's mean charges of an element differed by 0.01 e in the median, and by about 0.3 e at most, in perchlorates, where our DFT code's match a calculation with all the electrons."}, "notes": ["Sites are numbered by element in the order of the structure's list, and are given only where an element's atoms differ by 0.05 e or more.", "A Bader charge is not an oxidation state: in a salt it's usually smaller, and in an alloy it also counts how the atoms share the space.", "Our own script averages the atoms' charges, and gives any maximum of the density on a bond between two like atoms of a non-metal or metalloid to those atoms.", "Electrons between the atoms, as in an electride, count as an atom's unless the density has a maximum there."], "values": {"mean_charges_e": {"Ag": -0.32, "Zn": 0.06}, "charges_of_unlike_sites_e": {"Zn1": 0.07, "Zn2": 0.04, "Zn3": 0.09, "Zn4": 0.13, "Zn5": -0.01}, "mean_basin_volumes_Å3": {"Ag": 17.3, "Zn": 14.0}}, "structure": {"cell": {"a": 4.332, "b": 2.82, "c": 14.336}, "sites": [["Ag", "2a", 0, 0, 0], ["Zn", "2a", 0, 0, 0.3303], ["Zn", "2a", 0, 0, 0.6675], ["Zn", "2b", 0.5, 0, 0.113], ["Zn", "2b", 0.5, 0, 0.44], ["Zn", "2b", 0.5, 0, 0.7771]], "relaxed_in": "r²SCAN", "starting_structure": "a calculated one from the Alexandria database"}, "ground_state": {"method": "r²SCAN", "program": "our DFT code", "energy_above_hull_meV_per_atom": 8, "magnetic_order": "none"}, "notes_on_the_results": {"notes": ["The remaining notes are on the crystal's structure and ground state.", "The crystal lies 8 meV per atom above another structure of this formula, one from OQMD in space group P-62m."]}, "run_times": {"this_property": ["Our DFT code, r²SCAN single point with Bader charges (6 atoms, 1,080 k-points): 29 s on 4 vCPUs (AMD EPYC)."]}}